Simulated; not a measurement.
{"formula": "InSbS4", "space_group": "Imma", "property": "surface energy and band edges", "of": {"face": "(0 1 0)", "termination": "half a plane of SbS2, with S at 1.80 Å beneath it as cut"}, "method": {"name": "r²SCAN on a slab, with HSE06 for the band edges that are marked so", "program": "dft", "known_error": "In our tests on ten faces, ionisation energies were on average 0.4 eV off in HSE06 and 0.8 in r²SCAN, and up to 1.1 and 1.7 too low (MgO), and seven faces' affinities 0.3 and 0.4 eV off on average, and up to 0.9 and 1.2; the surface energy is untested."}, "notes": ["The band edges are the crystal's own, and leave out the face's states in the gap.", "The cut leaves half of one plane on each side, and a face that ends in a whole plane can have very different values.", "The cut breaks 7.9 Sb–S (2.49 to 2.56 Å) and 5.2 In–S (2.62 Å) bonds per nm², for the two new faces together.", "The slab is bare and stoichiometric. A learned potential (PET-OMat) chose its cut and starting positions, from which r²SCAN relaxed it, with its middle held. A reconstruction may have been missed.", "The values leave out spin–orbit coupling."], "caution": "Some of these results are doubtful; see the notes after them.", "structure": {"cell": {"a": 7.284, "b": 7.559, "c": 10.475}, "sites": [["In", "4a", 0, 0, 0], ["Sb", "4c", 0.25, 0.25, 0.25], ["S", "8h", 0, 0.0116, 0.2543], ["S", "8i", 0.249, 0.25, 0.0126]], "relaxed_in": "r²SCAN", "starting_structure": "a calculated one from the Alexandria database", "slab": {"atoms": 60, "thickness_A": 18.9, "surface_cell": {"a": 7.28, "b": 10.47, "gamma": 90.0}}}, "values": {"surface_energy_J_per_m2": 0.26, "ionisation_energy_eV": 6.63, "electron_affinity_eV": 6.34, "ionisation_energy_hse06_eV": 7.14, "electron_affinity_hse06_eV": 6.26, "filled_surface_states_above_valence_top_eV": 0.46, "tensile_surface_stress_averaged_over_directions_N_per_m": 0.0, "outer_atoms_move_out_from_slab_middle_A": {"S": {"least": 0.15, "greatest": 0.34}, "Sb": 0.29}}, "ground_state": {"method": "r²SCAN", "program": "dft", "energy_above_hull_meV_per_atom": 73, "magnetic_order": "none"}, "notes_on_the_results": {"notes": ["Relaxing forms new S–S bonds of 2.06 Å.", "It moves S atoms by up to 1.9 Å, so the values are of a face that has rearranged, and may no longer end as it was cut.", "The whole of the slab's own gap lies at least 0.2 eV above the crystal's gap. In a thick crystal, charge would pass between the face and the inside and bend the bands, so the ionisation energy and the affinity may be too high by about as much.", "The remaining notes are on the crystal's structure and ground state.", "In r²SCAN, a gap as narrow as this crystal's is often half the real one, or less."]}, "run_times": {"this_property": ["The learned potential PET-OMat, first guess at the structure, which DFT may not use (12 atoms): 8 s on 4 vCPUs (Intel Xeon).", "The learned potential PET-OMat, screening and relaxations of candidate slabs, 3 runs (at most 128 atoms): from 67 s (1 face) to 9.5 min (12 faces) on 16 vCPUs, summing to 13 min.", "r²SCAN single point, 13 runs: from 11 s (24 atoms, 72 k-points) to 1.8 min (60 atoms, 48 k-points, cell with vacuum) on 16 vCPUs, summing to 6.6 min.", "r²SCAN single point, 4 runs: from 19 s (12 atoms, 96 k-points) to 52 s (36 atoms, 6 k-points, cell with vacuum) on 4 vCPUs (Intel Xeon), summing to 2.0 min.", "r²SCAN relaxation in a fixed cell, 5 runs (cell with vacuum): from 38 s (36 atoms, 9 k-points, 11 steps) to 86 s (60 atoms, 12 k-points, 6 steps) on 16 vCPUs, summing to 5.0 min.", "r²SCAN single point with band energies, 2 runs (12 k-points, cell with vacuum): 65 s (72 atoms, bands at 17 k-points) and 67 s (60 atoms, bands at 14 k-points) on 16 vCPUs (AMD EPYC).", "r²SCAN single point with band energies (12 atoms, 4×4×4 k-mesh, bands at 1 k-point): 13 s on 4 vCPUs (Intel Xeon).", "HSE06 single point (12 atoms, 4×4×4 k-mesh): 21 s on 16 vCPUs (AMD EPYC).", "HSE06 single point with band energies (12 atoms, 4×4×4 k-mesh, bands at 4 k-points): 33 s on 16 vCPUs (AMD EPYC).", "HSE06 single point, 2 runs (6 k-points, cell with vacuum): 2.0 min (36 atoms) and 3.7 min (48 atoms) on 16 vCPUs.", "Together these used 9.1 vCPU-hours.", "These runs were for 5 cuts of its faces together."]}}